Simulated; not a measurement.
{"formula": "RuS2", "space_group": "Pa-3", "property": "relaxed structure and ground state", "method": {"name": "RPBE", "program": "dft", "in_general": "The crystal is relaxed with density functional theory in a plane-wave PAW code, using RPBE, a GGA functional, with spin. DFT starts from a learned potential's guess (PET-MAD or PET-OMat) where that lies near the starting structure, and from the starting structure too where the guess goes far. A few collinear magnetic orders are tried wherever a moment survives, and the relaxation keeps the starting symmetry unless such an order lowers it. All this is at 0 K, for perfectly ordered crystals, without zero-point energy, spin–orbit coupling, a Hubbard U or long-range dispersion forces."}, "structure": {"cell": {"a": 5.683}, "sites": [["Ru", "4a", 0, 0, 0], ["S", "8c", 0.3869, 0.3869, 0.3869]], "relaxed_in": "RPBE", "starting_structure": "a measured one from the Crystallography Open Database", "before_relaxation": {"space_group": "Pa-3", "cell": {"a": 5.611}, "sites": [["Ru", "4a", 0, 0, 0], ["S", "8c", 0.3883, 0.3883, 0.3883]]}}, "values": {"volume_Å3_per_atom": 15.3, "density_g_per_cm3": 5.98, "formation_energy_eV_per_atom": -0.422, "band_gap_eV": 0.62, "least_direct_gap_eV": 0.85, "magnetic_order": "none"}, "measured": ["Measured at an unlisted temperature: a = 5.611 Å (Lutz et al., Acta Crystallographica C, 1990; COD 9016356). The relaxed volume is 3.9% larger. In the measured cell, the relaxed fractional coordinates put every atom within 0.02 Å of its measured place."], "notes_on_the_results": {"notes": ["Relaxed RuS₂: space group Pa-3, 12 atoms in the primitive cell, 15.30 Å³ per atom, 5.98 g/cm³", "Neighbours: Ru has 6 S at 2.38 Å [RuS₆ octahedron, angles 86 to 94°]. S has 1 S at 2.23 Å and 3 Ru at 2.38 Å.", "Formation energy: −0.422 eV per atom, from hcp Ru (space group P6_3/mmc) and orthorhombic S₈ (space group Fddd).", "Magnetism: no moments survive from a start with parallel spins.", "Band gap (RPBE): 0.62 eV, indirect, from a point near k = (0.45, 0, 0) to Γ. The least direct gap is 0.85 eV, at Γ. Here k is in the reciprocal axes of the conventional cell."]}, "run_times": {"this_calculation": ["RPBE single point, 3 runs (12 atoms): from 2 s (256 k-points) to 9 s (54 k-points, spin-polarised) on 4 vCPUs, summing to 13 s.", "RPBE relaxation (12 atoms, 5×5×5 k-mesh, 5 steps): 9 s on 4 vCPUs (AMD EPYC).", "RPBE single point with band energies, 3 runs (12 atoms, 128 k-points): from 2 s (bands at 13 k-points) to 5 s (bands at 59 k-points) on 4 vCPUs (AMD EPYC), summing to 9 s.", "Together these used 2.1 vCPU-minutes."]}}